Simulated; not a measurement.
{"property": "binding of a point defect to a dislocation", "host": "GaP", "host_structure": "zinc-blende", "dislocation": "30° Shockley partial", "burgers_vector": "1/6⟨112⟩, 2.23 Å long", "line": "⟨110⟩", "glide_plane": "{111}", "core": "P core", "form": "glide set, with its core atoms paired along the line", "defect": "C in place of P", "series": ["Substitutes for P, and its vacancy, at the 30° Shockley partial (P core) in GaP, by defect", "C in place of P at the dislocations of GaP, by dislocation"], "definition": "The defect's energy in the perfect crystal less that at its best place found at the core, each over the same cell without it, so that a positive value means attraction. The defect is defined by the atoms added and removed, and may take any shape. The main value has the Fermi level at the middle of each method's own gap, and on each side the charge that HSE06 makes stable there, among those found. The cores' own bands keep their filling.", "cell": "A periodic cell of 576 atoms, 15.4 Å long along the line, has two straight dislocations of opposite sign, joined by a ribbon of intrinsic stacking fault. Each lies 19 Å from the nearest other, and the cell was strained to cancel its mean stress, except along the line. The two cores are chemically unlike, and can carry opposite charges, which shifts each one's electrostatic potential. One dislocation takes the defect.", "method": "Plane-wave PAW DFT in our DFT code, at 0 K, with no vibrations or spin–orbit coupling. Every run has a cutoff of 330 eV (the middle of its fade, and below the program's default for many elements) and Gaussian smearing of 0.01 eV. r²SCAN relaxed the structures, at its own lattice. The values in HSE06 and a dielectric-dependent r²SCAN hybrid (10.7% exact exchange, which is 1/ε∞ in r²SCAN) are single points on those. Each supercell's energy follows our DFT code's search for lower electronic states, magnetic ones included. The reference is a perfect supercell of 576 atoms with the same length along the line. Forces are under 0.02 eV/Å, at the k-point (¼, ¼, ¼). Charged cells have Kumagai and Oba's correction, with r²SCAN's static permittivity (a mean of 11.4), and the two cells are aligned by the potential at the atoms farthest from the cores. A charge counts only where our own test finds its carriers bound to the defect, and not spread through the cell or along a core. A carrier that only a hybrid's own relaxation would trap is missed.", "search": "At the core the learned potential PET-MAD made 62 relaxations, from unlike sites and from random leaps. At each charge of the main search another learned potential relaxed 41 starts. DFT relaxed 22 structures: the lowest of those and some sites picked for their strain or bonding, and at other charges its own lowest and some with a bond opened. The perfect crystal was searched likewise, with 3 in DFT.", "known_errors": "This kind of calculation missed its small check against measurements. In Si, r²SCAN binds neutral O 44% and neutral B 90% more strongly than measured, and neutral Au 53% more weakly, though measurements average over sites. A weaker check of sites, mostly against images of nitride alloys, passed with 9 of 10: in eight cases in GaN, AlN and diamond (four from one experiment) r²SCAN puts the solute on the observed side of the core, as its size alone would, and in GaN it picks the dislocation that gathers more Al, but not the one that gathers more Mg. Binding energies in other hosts, and the charge levels, are unchecked. In 15 repeats, a cell with 1.8 times the atoms changed r²SCAN's binding by 0.025 eV (3%) on average, and by up to 0.08 eV (20%) for a charged dopant in GaAs. In 5, a longer line changed it by 0.016 eV (1%) on average. In 29 random cases, two searches from different seeds, one twice as wide and neither with exchanges of atoms, gave main values within 0.05 eV in 25. For a vacancy and an interstitial in SiC they differed by 0.6 and 0.7 eV (19 and 66%). In 6 cases the energy at some charge differed by over 0.1 eV, so the other charges and the levels are less sure. On 67 bindings in 14 semiconductors, r²SCAN in VASP differed by 0.024 eV (2%) on average, and at most by 0.18 eV (43%), for Cu in InP. That leaves out five in which VASP ended in another spin state, and those in which it gave no value. In 58 tests of r²SCAN, PBEsol and RPBE on small cells, these settings gave forces within 0.5% of those at 600 eV with the default cores.", "doubts": ["A charged defect's binding here includes the electrostatic potential of a charged line, which depends on the distance to the other core, and in a real crystal on its screening."], "charge": {"at_the_core": -1, "in_the_perfect_crystal": -1}, "binding_energy_eV": {"r²SCAN": 0.5, "HSE06": 0.51, "dielectric-dependent r²SCAN hybrid": 0.53}, "agreement": "All find attraction. They span 0.03 eV, or 6% of their mean size.", "by_charge": {"+1": {"r²SCAN at the core": "changes the other dislocation's bonds, probably by passing carriers to it", "r²SCAN in the perfect crystal": "leaves holes in a band"}, "0": {"r²SCAN at the core": "changes the other dislocation's bonds, probably by passing carriers to it", "r²SCAN in the perfect crystal": "leaves holes in a band"}, "−1": {"r²SCAN at the core": "4 Ga at 1.99–2.02 Å, 0.0 μB", "r²SCAN in the perfect crystal": "4 Ga at 2.03 Å, 0.0 μB", "binding_eV": {"r²SCAN": 0.5, "HSE06": 0.51}}, "−2": {"r²SCAN at the core": "4 Ga at 1.99–2.02 Å, 1.0 μB, but not stable while the clean core is neutral, so the core itself may hold these carriers", "r²SCAN in the perfect crystal": "not calculated"}, "−3": {"r²SCAN at the core": "4 Ga at 1.98–2.02 Å, 0.0 μB, but not stable while the clean core is neutral, so the core itself may hold these carriers", "r²SCAN in the perfect crystal": "not calculated"}}, "charge_levels": {"about": "Transitions between the charges that count, in eV above the perfect crystal's valence edge, so with no shallow, hydrogen-like ones. HSE06 has only the charges that r²SCAN makes stable in or near its gap, at the core or in the crystal. The core's are given only within the window in which the clean core stays neutral, as judged by the clean array's bands and by opening a bond to trap two carriers.", "r²SCAN": {"crystal's_gap": 1.85, "in_the_perfect_crystal": "none found", "window": [0.29, 1.0], "at_the_core": "none found", "binding_eV_with_the_Fermi_level_at_the_window's_ends": [0.5, 0.51]}, "HSE06": {"crystal's_gap": 2.23, "in_the_perfect_crystal": "none found", "window": [0.36, 1.34], "at_the_core": "none found", "binding_eV_with_the_Fermi_level_at_the_window's_ends": [0.51, 0.51]}}, "by_place": {"about": "r²SCAN's binding at each unlike place that it relaxed, with the charge −1 there and in the perfect crystal.", "columns": ["x from the core's middle (Å)", "y", "the clean site's volume (% over the crystal's)", "nearest atoms", "binding (eV)"], "rows": [[0.9, -3.9, -5.2, "4 Ga at 1.99–2.02 Å", 0.5], [3.1, -0.6, -4.4, "4 Ga at 1.99–2.03 Å", 0.38], [-2.4, -3.8, -2.8, "4 Ga at 2.00–2.04 Å", 0.33], [-3.4, -0.6, -4.1, "4 Ga at 1.99–2.04 Å", 0.33], [-0.2, -0.8, 0.5, "1 P + 3 Ga at 1.92–2.11 Å", 0.18], [9.4, 8.8, 0.0, "4 Ga at 2.03 Å", 0.01, "between the dislocations"], [-1.9, 2.5, 6.4, "4 Ga at 2.05–2.06 Å", -0.16]]}, "structures_in_r²SCAN": {"about": "Of the main states. Atoms are given in Å from the guest, with z along the line, and at the core y normal to {111}. The crystal's nearest neighbours are 2.36 Å apart. A Löwdin charge depends on its basis, and suits only a comparison of the two places.", "clean_core": {"period_ang": 7.71, "in_7.71_ang_of_line": {"rings_of_3_4_5_or_7_atoms": {"5": 3}, "atoms_without_their_four_usual_neighbours": {"P bonded to 3 Ga and 1 P": 2}}, "shortest_and_longest_bonds_ang": {"Ga–P": [2.31, 2.46], "P–P": [2.26, 2.26]}, "least_and_greatest_bond_angle_deg": [90, 126]}, "at_the_core": {"ang_from_the_core's_middle": 4.0, "side": "the extra half-plane's (compressed)", "clean_site's_Voronoi_volume_percent_over_the_crystal's": -5.2, "clean_site's_neighbours": {"Ga": 4}, "electron's_potential_energy_at_the_clean_site_over_the_far_atoms'_eV": -0.0, "nearest_atoms": "4 Ga at 1.99–2.02 Å", "ang_off_its_site": 0.04, "host_atoms_that_moved_over_0.3_bonds": 0, "Lowdin_charge_e": -0.78, "moment_added_to_the_cell_muB": 0.0, "charge_correction_eV": 0.06, "atoms": ["C 0.00 0.00 0.00", "Ga 0.00 -1.99 0.01", "Ga -1.02 0.71 -1.55", "Ga 1.86 0.77 -0.14", "Ga -0.97 0.70 1.62", "P -1.09 3.07 1.16", "P -1.16 3.08 -1.09", "P 3.19 0.15 1.74", "P 1.05 -2.95 1.91", "P 1.06 -2.95 -1.92", "P -2.20 -2.96 0.12", "P -3.31 0.09 -1.68", "P -0.11 0.21 -3.78", "P 3.18 0.16 -2.06", "P -0.11 0.20 3.81", "P 2.11 3.19 -0.31", "P -3.26 0.11 2.08"]}, "in_the_perfect_crystal": {"nearest_atoms": "4 Ga at 2.03 Å", "ang_off_its_site": 0.0, "host_atoms_that_moved_over_0.3_bonds": 0, "Lowdin_charge_e": -0.76, "moment_added_to_the_cell_muB": 0.0, "charge_correction_eV": 0.06, "atoms": ["C 0.00 0.00 0.00", "Ga 0.00 -2.03 0.00", "Ga 1.91 0.68 0.00", "Ga -0.95 0.68 1.66", "Ga -0.95 0.67 -1.66", "P 1.09 -3.09 1.88", "P 1.09 -3.09 -1.88", "P 3.27 0.01 1.88", "P 3.27 0.01 -1.88", "P -2.17 -3.09 0.00", "P -3.26 0.01 1.90", "P -1.09 3.08 -1.90", "P 2.19 3.08 0.00", "P -1.09 3.08 1.90", "P -3.27 0.01 -1.90", "P -0.01 0.01 3.79", "P -0.01 0.01 -3.79"]}}, "run_times": ["r²SCAN relaxation of the host alone in the dipole's cell, with a search for lower electronic states, in our DFT code (576 atoms): 46 s on one H200.", "a search of a defect's sites and shapes, with the learned potential PET-MAD, 2 runs (576 atoms): 121 to 156 s each on 16 vCPUs (Intel Xeon).", "r²SCAN relaxation of the defect in the dipole's cell, with a search for lower electronic states, in our DFT code, 22 runs (576 atoms): 42 to 166 s each on one H100.", "relaxations with a learned potential, and not DFT, 8 runs (576 atoms): 2 to 11 s each on one shared H100.", "r²SCAN relaxation of the host after the guest has left, in the dipole's cell, with a search for lower electronic states, in our DFT code (576 atoms): 65 s on one H100.", "HSE06 single point of the defect in the dipole's cell, with a search for lower electronic states, in our DFT code, 2 runs (576 atoms): 91 s each on one H100.", "HSE06 single point of the host alone in the dipole's cell, with a search for lower electronic states, in our DFT code (576 atoms): 86 s on one H100.", "r²SCAN relaxation of carriers that the clean core traps, in the dipole's cell, with a search for lower electronic states, in our DFT code, 2 runs (576 atoms): 45 to 58 s each on one H200.", "HSE06 single point of carriers that the clean core traps, in the dipole's cell, with a search for lower electronic states, in our DFT code (576 atoms): 82 s on one H200.", "dielectric-dependent r²SCAN hybrid single point of the defect in the dipole's cell, with a search for lower electronic states, in our DFT code (576 atoms): 117 s on one H100.", "dielectric-dependent r²SCAN hybrid single point of the host alone in the dipole's cell, with a search for lower electronic states, in our DFT code (576 atoms): 116 s on one H200.", "r²SCAN relaxation of the host alone in the perfect supercell, with a search for lower electronic states, in our DFT code (576 atoms): 35 s on one H200.", "r²SCAN relaxation of the defect in the perfect supercell, with a search for lower electronic states, in our DFT code, 3 runs (576 atoms): 42 to 85 s each on one H100.", "HSE06 single point of the defect in the perfect supercell, with a search for lower electronic states, in our DFT code (576 atoms): 93 s on one H100.", "HSE06 single point of the host alone in the perfect supercell, with a search for lower electronic states, in our DFT code (576 atoms): 79 s on one H200.", "dielectric-dependent r²SCAN hybrid single point of the defect in the perfect supercell, with a search for lower electronic states, in our DFT code (576 atoms): 122 s on one H100.", "dielectric-dependent r²SCAN hybrid single point of the host alone in the perfect supercell, with a search for lower electronic states, in our DFT code (576 atoms): 112 s on one H200."]}